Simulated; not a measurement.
{"material": "amorphous Si₇₆Al₈B₈Mg₈ oxide", "family": "silicate glasses and oxynitrides", "design": {"base": "Si", "second": "Al", "second_percent": 8, "third": "B", "third_percent": 8, "fourth": "Mg", "fourth_percent": 8, "nitrogen": 0}, "nominal_atomic_percent": {"Al": 2.82, "B": 2.82, "Mg": 2.82, "O": 64.79, "Si": 26.76}, "method": "One cell of this glass, which learned potentials quenched from the melt and DFT then relaxed. One cell's values scatter about the glass's. Springs kept the hot anions from pairing. So fast a quench leaves more disorder than a real glass has, and the composition may really crystallise or unmix. VASP then calculated the cells in r²SCAN+rVV10 at one k-point, without spin. A cell counts as relaxed if no force is over 0.15 eV/Å. A learned potential proposes how the ions follow a strain or a field, and directions in which it slides are pinned. That can leave one cell's modulus a fifth too high. The moduli are Voigt's averages, an upper bound. Neighbours are counted within 1.32 times the cation's usual distance to its three nearest anions, and their means are over the cations. The mean bond length averages each kind of bond's median. The formation energy is from the elements' crystals and molecules, whose runs had their own cutoff and k-meshes, with no correction. The electrons' responses are plain r²SCAN's. The spectrum is of independent electrons on a finer mesh, with the empty bands raised by HSE06's shift. Tauc's line is fitted where α is 30,000 to 200,000 per cm, and no gap is given where it ends well below the cells' lowest transitions. The index is at 633 nm, from ε∞ in a finite field, with that spectrum's dispersion.", "check_against_measurements": {"summary": "Against measurements on dense films and bulk glasses of oxides and oxynitrides, this method's mean error, and its root-mean-square error in a change, were: density 1% low and 5% (45 cases); Young's modulus 18% low and 21% (29 cases); index 1% high and 3% (34 cases); dielectric constant κ 3% low and 37% (76 cases); Tauc gap 13% low and 23% (31 cases, and 1 with no value). Over amorphous materials of all sorts, they were 1% high and 2% for 50 bond lengths, and 1% high and 13% for 53 coordination numbers. No formation energy or thermal conductivity was compared.", "properties": {"density": {"bar": "met", "least_change_taken_as_resolved": "12%"}, "Young's modulus": {"bar": "missed, with an error in a change of 21% (23% among films), against a bar of 11% and 64% for predicting no change", "least_change_taken_as_resolved": "26%"}, "refractive index": {"bar": "missed, with an error in a change of 4.1% among films, against a bar of 3.5% and 19% for predicting no change", "least_change_taken_as_resolved": "7%"}, "dielectric constant κ": {"bar": "missed, with an error in a change of 37% (45% among films), against a bar of 15% and 90% for predicting no change", "least_change_taken_as_resolved": "45%"}, "Tauc gap": {"bar": "missed, with an error in a change of 23%, against a bar of 9% and 39% for predicting no change", "least_change_taken_as_resolved": "26%"}, "mean bond length": {"bar": "missed, with an error in a change of 2.7% among films, against a bar of 2% and 22% for predicting no change", "least_change_taken_as_resolved": "4%"}, "mean coordination number": {"bar": "missed, with an error in a change of 13% (15% among films), against a bar of 10% and 69% for predicting no change", "least_change_taken_as_resolved": "17%"}}}, "atoms_in_the_cell": {"Al": 3, "B": 3, "Mg": 3, "O": 66, "Si": 27}, "density_g_per_cm3": 2.182, "youngs_modulus_gpa": 67.619, "mean_coordination": 3.972, "mean_bond_length_angstrom": 1.654, "formation_energy_ev_per_atom": -2.935, "static_dielectric_constant": 3.955, "refractive_index": 1.464, "tauc_gap_ev": 7.044, "bulk_modulus_gpa": 38.054, "shear_modulus_gpa": 28.085, "electronic_dielectric_constant": 2.119, "hse06_gap_between_levels_at_gamma_ev": 5.827, "failures": [], "structure_from_the_learned_potential": {"cubic_cell_side_angstrom": 11.507, "positions_angstrom": {"Al": [[5.08, 2.458, 7.296], [3.887, 11.183, 2.685], [8.62, 5.828, 10.434]], "B": [[3.921, 1.085, 0.063], [11.185, 0.327, 9.284], [5.173, 2.665, 9.996]], "Mg": [[10.917, 8.773, 1.404], [5.897, 11.192, 11.293], [8.352, 10.036, 0.62]], "O": [[8.09, 3.224, 7.187], [6.101, 2.738, 8.906], [7.965, 0.442, 7.974], [2.581, 6.384, 0.239], [8.99, 8.255, 1.35], [11.278, 11.107, 8.132], [2.848, 7.718, 4.306], [3.933, 7.934, 1.873], [8.493, 5.288, 5.621], [9.629, 6.853, 9.548], [6.589, 1.391, 2.914], [4.405, 3.73, 10.279], [7.827, 7.493, 7.004], [10.31, 0.798, 3.549], [10.145, 10.67, 1.275], [4.352, 0.131, 0.928], [8.848, 2.697, 2.587], [1.301, 7.735, 2.191], [7.662, 11.483, 10.709], [8.93, 9.5, 8.409], [9.999, 0.272, 9.929], [7.358, 6.968, 11.214], [0.71, 1.058, 9.772], [9.085, 5.584, 0.606], [7.217, 6.515, 2.358], [7.331, 0.097, 5.218], [0.625, 6.136, 8.877], [0.445, 2.707, 0.458], [0.567, 5.235, 1.368], [6.603, 8.384, 9.168], [4.807, 7.46, 10.908], [5.445, 3.799, 6.291], [0.077, 7.567, 0.047], [5.015, 1.463, 10.68], [1.79, 3.453, 9.883], [10.205, 9.81, 6.169], [6.591, 3.924, 2.142], [5.567, 5.466, 4.055], [7.771, 4.77, 9.388], [8.114, 10.828, 2.823], [6.482, 9.393, 0.139], [1.875, 2.993, 4.744], [2.318, 3.423, 2.209], [1.075, 5.688, 4.666], [9.382, 7.649, 4.878], [11.316, 8.545, 8.317], [3.37, 5.037, 5.44], [2.678, 9.959, 2.804], [4.366, 3.187, 3.918], [2.011, 7.009, 6.775], [3.565, 2.682, 8.091], [10.291, 6.509, 7.062], [1.308, 4.455, 6.945], [11.337, 3.225, 2.94], [9.796, 2.972, 5.078], [5.555, 0.847, 6.97], [3.103, 5.338, 8.613], [4.912, 5.635, 1.363], [5.437, 10.709, 3.393], [10.448, 9.654, 3.532], [6.678, 9.892, 7.074], [2.678, 1.484, 11.391], [8.527, 2.302, 9.651], [7.301, 3.215, 4.614], [3.051, 1.069, 3.241], [0.458, 8.24, 5.06]], "Si": [[7.699, 3.336, 8.753], [6.035, 5.406, 2.503], [7.308, 2.818, 3.043], [10.496, 8.825, 4.925], [10.428, 9.766, 7.775], [1.848, 4.454, 5.418], [6.271, 8.102, 10.72], [6.883, 11.481, 6.801], [8.976, 6.719, 6.152], [1.767, 5.779, 7.806], [3.18, 3.824, 9.157], [4.054, 6.834, 0.7], [0.784, 3.688, 1.726], [10.112, 2.419, 3.561], [7.532, 8.8, 7.909], [2.903, 2.608, 3.503], [10.823, 7.012, 8.535], [1.344, 2.171, 10.747], [8.437, 3.681, 5.662], [1.626, 7.148, 5.197], [9.777, 10.97, 2.809], [8.272, 6.845, 1.184], [1.097, 6.69, 0.858], [6.812, 11.462, 3.666], [8.488, 0.676, 9.528], [4.762, 4.379, 4.961], [2.696, 8.378, 2.826]]}}, "structure_relaxed_by_dft": {"cubic_cell_side_angstrom": 11.504, "positions_angstrom": {"Al": [[5.084, 2.47, 7.29], [3.888, 11.173, 2.7], [8.602, 5.821, 10.437]], "B": [[3.917, 1.079, 0.08], [11.196, 0.335, 9.261], [5.177, 2.659, 10.003]], "Mg": [[10.927, 8.767, 1.409], [5.927, 11.216, 11.357], [8.386, 10.029, 0.581]], "O": [[8.084, 3.217, 7.191], [6.097, 2.721, 8.906], [7.975, 0.455, 7.959], [2.579, 6.379, 0.233], [9.0, 8.256, 1.34], [11.285, 11.099, 8.117], [2.843, 7.707, 4.301], [3.927, 7.931, 1.87], [8.474, 5.281, 5.622], [9.605, 6.846, 9.542], [6.575, 1.381, 2.899], [4.414, 3.731, 10.282], [7.827, 7.499, 7.0], [10.317, 0.792, 3.542], [10.165, 10.662, 1.264], [4.345, 0.123, 0.953], [8.838, 2.681, 2.592], [1.3, 7.732, 2.179], [7.67, 11.471, 10.699], [8.926, 9.509, 8.414], [10.004, 0.282, 9.905], [7.362, 6.977, 11.215], [0.72, 1.067, 9.76], [9.082, 5.577, 0.606], [7.218, 6.516, 2.358], [7.361, 0.097, 5.196], [0.612, 6.127, 8.887], [0.444, 2.701, 0.46], [0.571, 5.23, 1.373], [6.61, 8.398, 9.172], [4.811, 7.466, 10.91], [5.449, 3.824, 6.303], [0.07, 7.56, 0.037], [5.022, 1.465, 10.705], [1.8, 3.463, 9.894], [10.178, 9.796, 6.163], [6.586, 3.924, 2.147], [5.562, 5.478, 4.055], [7.741, 4.767, 9.4], [8.116, 10.836, 2.797], [6.495, 9.398, 0.152], [1.878, 2.991, 4.748], [2.318, 3.412, 2.212], [1.064, 5.685, 4.664], [9.378, 7.631, 4.864], [11.303, 8.54, 8.319], [3.36, 5.04, 5.444], [2.667, 9.958, 2.804], [4.369, 3.197, 3.927], [1.989, 7.008, 6.776], [3.577, 2.69, 8.1], [10.289, 6.508, 7.056], [1.299, 4.452, 6.951], [11.331, 3.223, 2.944], [9.783, 2.963, 5.078], [5.575, 0.874, 6.926], [3.101, 5.349, 8.614], [4.91, 5.632, 1.362], [5.438, 10.69, 3.398], [10.43, 9.646, 3.525], [6.685, 9.903, 7.059], [2.674, 1.472, 11.392], [8.518, 2.305, 9.661], [7.285, 3.2, 4.618], [3.069, 1.066, 3.258], [0.453, 8.245, 5.044]], "Si": [[7.689, 3.334, 8.756], [6.034, 5.41, 2.504], [7.296, 2.809, 3.045], [10.481, 8.817, 4.916], [10.421, 9.765, 7.767], [1.839, 4.452, 5.421], [6.273, 8.113, 10.72], [6.897, 11.49, 6.78], [8.967, 6.712, 6.148], [1.756, 5.779, 7.813], [3.189, 3.835, 9.162], [4.052, 6.829, 0.695], [0.784, 3.68, 1.729], [10.108, 2.414, 3.563], [7.528, 8.809, 7.903], [2.909, 2.607, 3.511], [10.81, 7.007, 8.539], [1.349, 2.171, 10.744], [8.424, 3.673, 5.666], [1.614, 7.149, 5.194], [9.779, 10.967, 2.794], [8.276, 6.844, 1.186], [1.091, 6.68, 0.848], [6.816, 11.451, 3.654], [8.49, 0.68, 9.517], [4.763, 4.393, 4.97], [2.691, 8.375, 2.824]]}}, "run_times": ["melt and quench on the learned potential PET-MAD-S 1.6 (with VASP's single points, to correct its pressure), 6 runs (97 to 102 atoms): 6,809 to 7,817 s each on 4 vCPUs (AMD EPYC).", "r²SCAN+rVV10 relaxation in VASP, 6 runs (97 to 102 atoms): 204 to 905 s each on 16 vCPUs (AMD EPYC, Intel Xeon).", "r²SCAN response to a field in VASP, 4 runs (100 to 102 atoms): 912 to 1,320 s each on 16 vCPUs (AMD EPYC).", "r²SCAN response to a field in VASP (again, by damped steps, as the Born charges had missed their sum rule), 4 runs (100 to 102 atoms): 1,031 to 2,657 s each on 16 vCPUs (AMD EPYC, Intel Xeon).", "r²SCAN+rVV10 force constants in VASP, 4 runs (100 to 102 atoms): 460 to 884 s each on 16 vCPUs (AMD EPYC, Intel Xeon).", "r²SCAN+rVV10 elastic constants in VASP, 6 runs (97 to 102 atoms): 923 to 1,634 s each on 16 vCPUs (AMD EPYC, Intel Xeon).", "HSE06 levels in VASP, 4 runs (100 to 102 atoms): 162 to 381 s each on 16 vCPUs (AMD EPYC, Intel Xeon).", "r²SCAN optical spectrum in VASP, 4 runs (100 to 102 atoms): 551 to 823 s each on 16 vCPUs (AMD EPYC)."]}